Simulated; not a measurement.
{"formula": "Ni6GeSb", "space_group": "P4/mmm", "property": "optical response and colour of a metal", "method": {"name": "r²SCAN", "program": "dft", "known_error": "In our tests on 21 metals, its reflectance near 633 nm missed the measured one by 4 percentage points in the median, but by 19 to 28 in copper, TiN and AuAl₂, and in an earlier test by 38 in VN."}, "notes": ["The spectrum is that of independent particles, without local fields or spin–orbit coupling. The free electrons' damping isn't calculated, but taken as 0.1 eV. The transitions between bands are smeared by 0.1 eV, and their lifetimes, which would smooth peaks and dips, are left out.", "A reflectance is a flat surface's at normal incidence, and the colour is that of its mirror reflection in daylight. They and ε are means over polarisations. The film is free-standing and has that mean ε, and the sunlight is AM1.5G. The sphere is far smaller than the wavelength, and a value for a range is a mean over photon energy.", "The lowest plasmon is taken as the first energy at which ε₁ rises through zero with an ε₂ under 2, or under 5 if that zero is sharp. The strongest peak of energy loss can lie far higher. Over 8 eV ε₁ often grazes zero, so the plasmon can be many eV wide, and another zero could have counted. Its energy hasn't been tested against measurement."], "structure": {"cell": {"a": 3.623, "c": 7.19}, "sites": [["Ni", "1a", 0, 0, 0], ["Ni", "1b", 0, 0, 0.5], ["Ni", "4i", 0, 0.5, 0.2382], ["Ge", "1c", 0.5, 0.5, 0], ["Sb", "1d", 0.5, 0.5, 0.5]], "relaxed_in": "r²SCAN", "starting_structure": "a calculated one from the Alexandria database"}, "values": {"unscreened_plasma_energy_of_free_electrons_eV": 3.11, "least_unscreened_plasma_energy_over_polarisations_eV": 2.87, "polarisation_of_plasmon_and_onset": "across c", "lowest_plasmon_eV": 17.77, "interband_onset_eV": null, "reflectance_percent": {"450 nm": 53, "550 nm": 63, "633 nm": 68, "650 nm": 69}, "permittivity_at_633_nm": {"ε1": -13, "ε2": 24}, "interband_ε2": {"0.5 eV": 23, "0.75 eV": 25, "1 eV": 55, "1.25 eV": 63, "1.5 eV": 50, "2 eV": 22, "3 eV": 9.1, "5 eV": 8.7}, "plasmonic_quality_−ε1/ε2_at_633_nm": 0.55, "colour_CIELAB": {"L*": 84, "a*": 0, "b*": 10, "C*": 10}, "sunlight_absorbed_by_an_opaque_piece_percent": 37, "daylight_through_a_10_nm_film_percent": 24, "width_of_hyperbolic_range_eV": 0.0, "absorption_of_a_small_sphere_in_water_um2_per_um3": {"400 to 700 nm": 19, "700 to 1350 nm": 2.6}, "mean_interband_ε2_from_800_to_2500_nm": 45}, "ground_state": {"method": "r²SCAN", "program": "dft", "energy_above_hull_meV_per_atom": 24, "magnetic_order": "none"}, "notes_on_the_results": {"notes": ["The free electrons' plasma energy is 3.11 eV (3.2 across c and 2.9 along c). The plasmon is given for light polarised across c, where the crystal conducts best. That polarisation's ε₁ first rises through zero at 0.48 eV, but with an ε₂ of 32 that is too damped to count as a plasmon. The lowest zero that is sharp, or has little loss, is the plasmon at 17.77 eV.", "Up to 8 eV, the mean ε₂ of the transitions between bands has local peaks of 63 at 1.2 eV and 12 at 4.1 eV. For light polarised across c, the ε₂ of the transitions between bands is already over 1 at 0.3 eV, the lowest energy that is looked at, so no onset is given. A clear window, in which it stays under 1 just above the plasmon, is looked for only where the plasmon lies under 5 eV.", "Between 0.5 and 5 eV, a small sphere of it in water absorbs with its most prominent peak at 3.20 eV, where its cross-section for each volume is 37 μm² per μm³ and ε is −0.80 + 8.5i. By 5 eV that cross-section has risen further, to 49. The sphere's plasmon needs ε₁ near −3.5 and a small ε₂.", "From 5.54 eV to 5.82 eV, ε₁ is negative for one polarisation and positive for another. But to count as hyperbolic it has to be larger in size than ε₂ in both, and no such range is 0.05 eV wide. Within that stretch it comes nearest at 5.60 eV, where ε is 0.28 + 9.1i across c and −0.30 + 9.3i along c."]}, "run_times": {"this_property": ["r²SCAN single point with independent-particle optics (8 atoms, 576 k-points, 134 bands, k·p interpolation between the k-points): 2.0 min on 4 vCPUs (AMD EPYC)."]}}